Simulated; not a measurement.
{"formula": "Ta5MnRu4", "space_group": "P4/mmm", "property": "electric field gradients and quadrupole couplings", "method": {"name": "r²SCAN", "program": "dft", "known_error": "In our tests on 74 crystals, none a known magnet or with a U, 83 quadrupole couplings lay typically 10% from the measured ones, but small ones can be far off, and in four salts with nearly degenerate d orbitals Fe's Mössbauer splittings were mostly 1.6 to 3 times too large."}, "notes": ["The gradients are for atoms at rest. Vzz is the tensor's principal value of largest size. A coupling is the size of eQVzz/h, for the isotope's tabulated quadrupole moment Q (Stone, IAEA, INDC(NDS)-0833, 2021). A site's number counts its element's sites in the structure's order.", "Spin–orbit coupling is left out, which can move the gradients at and beside Ta. In our tests it moved some heavy elements' by next to nothing, and Bi's in Bi₂Se₃ by over half.", "The gradients are those of the magnetic state, whose order, uneven filling of the orbitals or slight distortion can give a site a gradient or an asymmetry that the structure's symmetry forbids. Where it makes a site's atoms differ, the largest is given. An NQR line leaves out the hyperfine field of that order, which would split it."], "caution": "Some of these results are doubtful; see the notes after them.", "structure": {"cell": {"a": 3.052, "c": 16.569}, "sites": [["Ta", "1a", 0, 0, 0], ["Ta", "2g", 0, 0, 0.205], ["Ta", "2g", 0, 0, 0.408], ["Mn", "1d", 0.5, 0.5, 0.5], ["Ru", "2h", 0.5, 0.5, 0.0969], ["Ru", "2h", 0.5, 0.5, 0.3122]], "relaxed_in": "r²SCAN", "starting_structure": "a calculated one from the Alexandria database"}, "values": {"sites": {"Ta1": {"Vzz_1e21_V_per_m2": 4.04, "asymmetry": 0.0, "isotope": "181Ta", "quadrupole_coupling_size_MHz": 310, "highest_NQR_line_MHz": 66.3}, "Ta2": {"Vzz_1e21_V_per_m2": 1.25, "asymmetry": 0.0, "isotope": "181Ta", "quadrupole_coupling_size_MHz": 95.6, "highest_NQR_line_MHz": 20.5}, "Ta3": {"Vzz_1e21_V_per_m2": 0.89, "asymmetry": 0.0, "isotope": "181Ta", "quadrupole_coupling_size_MHz": 68.5, "highest_NQR_line_MHz": 14.7}, "Mn": {"Vzz_1e21_V_per_m2": 0.66, "asymmetry": 0.0, "Vzz_axis": "along c", "isotope": "55Mn", "quadrupole_coupling_size_MHz": 5.27, "highest_NQR_line_MHz": 1.58}, "Ru1": {"Vzz_1e21_V_per_m2": null}, "Ru2": {"Vzz_1e21_V_per_m2": -0.54, "asymmetry": 0.0, "isotope": "101Ru", "quadrupole_coupling_size_MHz": 5.97, "highest_NQR_line_MHz": 1.79}}}, "ground_state": {"method": "r²SCAN", "program": "dft", "energy_above_hull_meV_per_atom": 69, "magnetic_order": "antiferromagnetic", "kind_of_order_is_decided_in_this_method": false}, "notes_on_the_results": {"notes": ["In 10²¹ V/m², Vzz comes out as +0.58 (asymmetry 0.00) at Ru1. That isn't given as a value, since it changes much with the k-points.", "At Mn, a coarser mesh of k-points changes the gradient by 7%.", "By Löwdin's projections, Mn's d orbitals hold 5.98 electrons, and dxy + dx²−y² − (dxz + dyz)/2 − dz² is −0.05, with z along the axis of Vzz. These counts move charge from anions to cations, so they compare only between sites with like neighbours, and to about 0.03 electron. A positive imbalance makes Vzz more positive, but uneven p orbitals, which aren't counted, often outweigh it.", "At Ta1, Ta2, Ta3 and Ru2, a coarser mesh of k-points may change the gradient by up to a quarter, or by 0.04 × 10²¹ V/m² where it is small.", "The remaining notes are on the crystal's structure and ground state.", "The magnetic order is undecided, since the lowest states are too close to rank with confidence. DFT often gives a metal weak moments that the real one lacks, so this one's may not be real."]}, "run_times": {"this_property": ["r²SCAN single point with electric field gradients, 2 runs (20 atoms, spin-polarised): 1.7 min (288 k-points) and 3.2 min (648 k-points) on 16 vCPUs (AMD EPYC).", "r²SCAN single point (20 atoms, 288 k-points, spin-polarised): 2.0 min on 16 vCPUs (AMD EPYC).", "Together these used 1.9 vCPU-hours."]}}